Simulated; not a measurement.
{"formula": "Au3Zn5", "space_group": "Cmmm", "property": "plasma frequency and Fermi velocity", "method": {"name": "r²SCAN", "program": "The DFT code and BoltzTraP2 26.3.1", "known_error": "In our tests on 28 metals, its plasma frequencies missed the measured ones by 13% in the median and were mostly too high, most of all in the magnets Fe and FeSn, at 1.7 and 2.6 times the measured."}, "notes": ["BoltzTraP2 interpolated the bands from 728 irreducible k-points. The sums over the Fermi surface are at 300 K, without spin–orbit coupling. The plasma frequency is Drude's, unscreened. All electrons are taken to have one mean free path λ, which isn't calculated. Correlations that make electrons heavier are left out."], "structure": {"cell": {"a": 7.338, "b": 8.195, "c": 4.077}, "sites": [["Au", "2a", 0, 0, 0], ["Au", "4j", 0, 0.2725, 0.5], ["Zn", "2b", 0.5, 0, 0], ["Zn", "4e", 0.25, 0.25, 0], ["Zn", "4h", 0.2359, 0, 0.5]], "relaxed_in": "r²SCAN", "starting_structure": "a calculated one from the Alexandria database"}, "values": {"plasma_frequency_eV": 8.47, "rms_fermi_velocity_1e5_m_per_s": 13.4, "resistivity_times_mean_free_path_1e-16_ohm_m2": 9.48, "lowest_plasma_frequency_eV": 8.08, "highest_plasma_frequency_eV": 8.75, "resistivity_times_mean_free_path_along_best_axis_1e-16_ohm_m2": 8.94, "resistivity_times_mean_free_path_along_worst_axis_1e-16_ohm_m2": 10.2}, "ground_state": {"method": "r²SCAN", "program": "dft", "energy_above_hull_meV_per_atom": 35, "magnetic_order": "none"}, "notes_on_the_results": {"notes": ["The plasma frequency is 8.75 eV along a, 8.58 along c and 8.08 along b, with a root mean square of 8.47. On their own k-mesh, these sums have 0.23 states per eV and atom at the Fermi level.", "The resistivity times λ is 8.94 × 10⁻¹⁶ Ω m² along a, 9.41 along c and 10.2 along b, with a harmonic mean of 9.48.", "The remaining notes are on the crystal's structure and ground state.", "Another structure of this formula, one built by analogy with a form of Au₃Cd₅, in space group I4/mcm, lies 11 meV per atom below the crystal."]}, "run_times": {"this_property": ["r²SCAN single point with band energies (8 atoms, 360 k-points, bands at 112 k-points): 30 s on 4 vCPUs (Intel Xeon).", "r²SCAN single point with band energies, 4 runs (8 atoms, 360 k-points): from 8 s (bands at 275 k-points) to 22 s (bands at 728 k-points) on 16 vCPUs (Intel Xeon), summing to 61 s.", "BoltzTraP2, band interpolation and Boltzmann transport, 3 runs (8 atoms, 4 bands): from 11 s (275 irreducible k-points) to 20 s (728 irreducible k-points) on 4 vCPUs (AMD EPYC), summing to 43 s.", "Together these used 21 vCPU-minutes."]}}